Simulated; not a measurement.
{"formula": "CuCrO2", "space_group": "R-3m", "property": "lattice thermal conductivity", "of": {"temperature_K": 300}, "method": {"name": "the phonons' Boltzmann equation with three-phonon, four-phonon and isotope scattering but none by spins, and wave-like tunnelling between branches, on forces from r²SCAN+U", "program": "The DFT code, phono3py 4.13 and FourPhonon 1.3, with our own scripts for the force constants", "known_error": "In our test of r²SCAN near 300 K on 44 crystals that are bonded in three dimensions, it lay typically 13% above single crystals' measured values and 50% above polycrystals', and one in ten was off by a factor of 2. None of those was a metal or a magnet, or held hydrogen."}, "notes": ["The crystal is taken as perfectly ordered, and any mixing of its elements on one kind of site, as in a solid solution, would usually lower the conductivity, and greatly if their masses differ widely.", "The conductivity is a mean over directions, for the perfect lattice as it is at 0 K, whether or not that survives to this temperature.", "The force constants were fitted to the forces in 78 randomly displaced supercells, with Born charges found by perturbation theory with PBEsol+U, on the crystal as relaxed in that, with a U of 2.8 eV on Cr.", "The strongest bonds set the cubic forces' share, which says little of a loosely held atom.", "The carriers' medians are weighted by the heat that each mode carries, and that of the free path needn't be the product of the other two. These medians follow whichever modes still carry the heat, so more scattering can raise them.", "Branches are counted from the lowest at each wavevector.", "The phonons' mesh has 3,969 wavevectors, and a listed mode's share of the heat is that of all its equivalent wavevectors together. The modes nearest Γ also stand for the longer waves that the mesh misses, so their shares, and those of the lowest frequencies, depend on the mesh. The four-phonon rates are sampled at random, so the lifetime and share of a mode that is scattered mostly that way can be far off.", "The grains' walls are taken to scatter every phonon. The values by axis within one grain have the bulk crystal's tunnelling.", "The heat capacity and the diffusivity too are the vibrations' alone.", "Wavevectors q are in the reciprocal axes of the conventional cell.", "The remaining notes are on the crystal's structure and ground state.", "In our tests on oxides, the gap in r²SCAN with a U missed measured ones by 0.5 eV on average, and was about as often too wide as too narrow.", "r²SCAN+U can choose the wrong magnetic order, or give one to a crystal that really has none."], "caution": "The crystal's structure or ground state is in some doubt; see the notes after the results.", "structure": {"cell": {"a": 2.972, "c": 17.095}, "sites": [["Cu", "3a", 0, 0, 0], ["Cr", "3b", 0, 0, 0.5], ["O", "6c", 0, 0, 0.1074]], "relaxed_in": "r²SCAN+U (U = 1 eV on Cr)", "starting_structure": "a measured one from the Crystallography Open Database"}, "values": {"conductivity_W_per_m_K": 66, "conductivity_by_axis_W_per_m_K": {"a": 59, "b": 59, "c": 81}, "isotopically_pure_conductivity_W_per_m_K": 69, "conductivity_in_100_nm_grains_W_per_m_K": 29, "conductivity_by_axis_within_one_100_nm_grain_W_per_m_K": {"a": 27, "b": 27, "c": 34}, "frequency_below_which_heat_is_carried_in_100_nm_grains_cm-1": {"50%": 178, "90%": 304}, "percent_of_heat_by_the_lowest_three_branches_in_100_nm_grains": 53, "lattice_thermal_diffusivity_mm2_per_s": 23, "isochoric_heat_capacity_MJ_per_m3_K": 2.83, "heat_carriers": {"median_free_path_nm": 130, "median_speed_km_per_s": 3.9, "median_lifetime_ps": 26, "percent_of_heat_capacity_that_carries_half_the_heat": 1.8}, "frequency_below_which_heat_is_carried_cm-1": {"50%": 112, "90%": 255}, "percent_of_heat_by_frequency_cm-1": {"0 to 50": 26, "50 to 100": 23, "100 to 150": 15, "150 to 200": 15, "200 to 250": 10, "250 to 300": 6, "over 300": 5}, "percent_of_heat_by_branch": {"1": 21, "2": 17, "3": 36, "4": 10, "5": 11, "6": 3, "7 to 12": 1}, "modes_that_carry_the_most_heat": [{"branch": 1, "at": "q = (1/21, 0, 0)", "equivalent_wavevectors": 6, "frequency_cm-1": 15, "speed_km_per_s": 2.6, "lifetime_ps": 1400, "percent_of_heat": 3.6}, {"branch": 3, "at": "q = (1/21, 0, 0)", "equivalent_wavevectors": 6, "frequency_cm-1": 39, "speed_km_per_s": 6.0, "lifetime_ps": 210, "percent_of_heat": 2.8}, {"branch": 3, "at": "q = (1/21, 0, 1/3)", "equivalent_wavevectors": 6, "frequency_cm-1": 66, "speed_km_per_s": 8.4, "lifetime_ps": 100, "percent_of_heat": 2.4}, {"branch": 2, "at": "q = (1/21, 0, 1/3)", "equivalent_wavevectors": 6, "frequency_cm-1": 34, "speed_km_per_s": 4.2, "lifetime_ps": 380, "percent_of_heat": 2.3}, {"branch": 2, "at": "q = (0, 1/21, 1/3)", "equivalent_wavevectors": 6, "frequency_cm-1": 35, "speed_km_per_s": 4.1, "lifetime_ps": 330, "percent_of_heat": 1.9}, {"branch": 3, "at": "q = (0, 0, 1/3)", "equivalent_wavevectors": 2, "frequency_cm-1": 61, "speed_km_per_s": 9.3, "lifetime_ps": 140, "percent_of_heat": 1.8}, {"branch": 3, "at": "q = (0, 1/21, 1/3)", "equivalent_wavevectors": 6, "frequency_cm-1": 67, "speed_km_per_s": 8.2, "lifetime_ps": 65, "percent_of_heat": 1.5}, {"branch": 2, "at": "q = (1/21, 1/21, 1/3)", "equivalent_wavevectors": 12, "frequency_cm-1": 48, "speed_km_per_s": 4.0, "lifetime_ps": 150, "percent_of_heat": 1.3}], "heat_capacity_weighted_anharmonic_linewidth_percent_of_frequency": 0.87, "cubic_forces_at_classical_thermal_displacements_percent_of_harmonic": 16, "four_phonon_percent_of_heat_carrying_phonons_scattering": 18, "tunnelling_percent_of_conductivity": 0}, "measured": ["Measured: thermal conductivity 5.5 W/(m K) (polycrystal, 300 K)."], "ground_state": {"method": "r²SCAN+U", "program": "dft", "energy_above_hull_meV_per_atom": 0, "magnetic_order": "antiferromagnetic"}, "notes_on_the_results": {"notes": ["The forces are those of the antiferromagnetic state that was calculated, at 0 K. Its spins then have less symmetry than the crystal, so the fit averages the force constants over their domains, and misses the harmonic forces by 4.2%. Heat that the spins carry is left out, and so is their scattering of phonons. That scattering would lower the lattice's part, above all where the spins are disordered. In our test at 300 K, MnF₂, MnO and MnTe, and NiO and Fe₂O₃ with a U, came out at 0.7 to 1.4 times their measured conductivities, but Cr₂O₃ at 3.4 times.", "The conductivity would be 34% higher without four-phonon scattering, and unchanged in the relaxation-time approximation.", "Our own correction for the longest sound waves, which phono3py's mesh samples poorly, gives 9% of the conductivity.", "By the fitted force constants, the lowest optical mode at Γ is 144 cm⁻¹, moving the atoms mostly perpendicular to c, with 56% of its kinetic energy on Cu, 33% on Cr and 11% on O; and the lowest mode of the waves that double the cell, at q = (0, 0, 3/2), is 59 cm⁻¹, moving the atoms mostly perpendicular to c, with 64% of its kinetic energy on Cr and 36% on O.", "A separate calculation of its harmonic spectrum, by frozen waves, found no imaginary mode at its own wavevectors.", "The remaining notes are on the crystal's structure and ground state.", "In its magnetic order, a distortion strains the crystal by up to 0.7%, which is averaged out in the structure that is given."]}, "run_times": {"this_property": ["Drawing of randomly displaced supercells: 1 s on 4 vCPUs (AMD EPYC).", "r²SCAN+U single point, 42 runs (spin-polarised): from 10 s (24 atoms, 3×3×3 k-mesh) to 29 s (40 atoms, 18 k-points) on 16 vCPUs (AMD EPYC), summing to 11 min.", "r²SCAN+U single point, 40 runs (spin-polarised): from 12 s (24 atoms, 2×2×2 k-mesh) to 32 s (32 atoms, 2×2×2 k-mesh) on 4 vCPUs (AMD EPYC), summing to 15 min.", "PBEsol+U single point, 2 runs (8 atoms, spin-polarised): 3 s (100 k-points) and 10 s (420 k-points) on 4 vCPUs.", "PBEsol+U relaxation (8 atoms, 100 k-points, spin-polarised, 6 steps): 7 s on 4 vCPUs (Intel Xeon 6975P-C).", "PBEsol+U single point with band energies, 3 runs (8 atoms, 420 k-points, spin-polarised): from 7 s (bands at 11 k-points) to 21 s (bands at 210 k-points) on 4 vCPUs, summing to 37 s.", "PBEsol+U DFPT permittivity and Born charges with their ground state (8 atoms, 168 k-points, 448-point k-mesh for the field's response in a reduced basis, 1,344-point k-mesh for the sum of the electric susceptibility, spin-polarised): 9.4 min on 4 vCPUs (Intel Xeon Platinum 8259CL).", "phono3py and FourPhonon, phonon Boltzmann transport with three-phonon scattering and randomly sampled four-phonon processes, after a fit of force constants to given forces (4 atoms, 3,969 three-phonon q-points): 5.1 min on 16 vCPUs (AMD EPYC).", "Together these used 5.9 vCPU-hours."]}}